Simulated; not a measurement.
{"formula": "Pt", "space_group": "Fm-3m", "property": "sound speeds, the Debye temperature, and rough estimates of the thermal conductivity", "method": {"name": "Christoffel's equation for sound, starting from the crystal as relaxed in rVV10", "program": "VASP 6.6.1", "run_in": "rVV10", "by_quantity": ["Debye temperature, longitudinal speed of sound, transverse speed of sound: rVV10, from the elastic constants"], "in_general": "The elastic constants, from strained cells in the ground state's own method, give the speeds and the Debye temperature. Cahill's model gives the conductivity of a glass, and Slack's formula a rough one for the crystal, with no scattering calculated and the anharmonicity guessed from Poisson's ratio. In our test on 51 measured crystals, with r²SCAN's elastic constants, Slack's was typically off by a factor of 2.6, either way. The ground state's own program gives the stresses. Our own scripts fit the elastic constants to them, and apply the published formulas."}, "structure": {"cell": {"a": 4.018}, "sites": [["Pt", "4a", 0, 0, 0]], "relaxed_in": "rVV10", "starting_structure": "a measured one from the Crystallography Open Database"}, "values": {"longitudinal_sound_speed_of_a_polycrystal_in_km/s": 3.8, "shear_sound_speed_of_a_polycrystal_in_km/s": 1.51, "Debye_mean_of_the_sound_speeds_in_km/s": 1.71, "highest_sound_speed_in_any_direction_in_km/s": 3.86, "lowest_sound_speed_in_any_direction_in_km/s": 1.37, "acoustic_impedance_of_a_polycrystal_in_MRayl": 75.9, "Debye_temperature_from_the_elastic_constants_in_K": 201, "least_lattice_thermal_conductivity_at_300_K_by_Cahill's_model_in_W/(m_K)": 0.56, "lattice_thermal_conductivity_at_300_K_by_Slack's_formula_in_W/(m_K)": null}, "notes_on_the_results": {"notes": ["Sound, from the elastic constants by VASP's rVV10: in a polycrystal 3.80 km/s lengthwise and 1.51 in shear, from a bulk modulus of 228 GPa, a shear modulus of 45.6 GPa and a density of 19.97 g/cm³. Its acoustic impedance is 75.9 MRayl.", "The three waves' speeds in km/s are 3.73, 1.61 and 1.61 along a. Over all directions they range from 1.37 to 3.86.", "Debye temperature: 201 K, from a mean speed of 1.71 km/s, which is over the single crystal's directions and weights the slowest waves most.", "Cahill's model gives 0.56 W/(m K) at 300 K for the conductivity that its lattice would have as a glass, which is roughly the least that it could have.", "In rVV10 it is a metal, whose electrons carry and scatter heat, so Slack's estimate is left out."]}, "run_times": {"this_calculation": ["The learned potential PET-OMat, finite-difference Hessian to precondition DFT's relaxation, 2 runs (1 atom): 1 s each on 4 vCPUs (AMD EPYC).", "VASP, rVV10 relaxation in a fixed cell for the elastic constants, 2 runs (1 atom, 29×29×29 k-mesh, 1 step): 85 s to 2.4 min each on 16 vCPUs.", "Together these used 61 vCPU-minutes."]}}